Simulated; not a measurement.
{"formula": "HgVAsO6", "space_group": "P312", "property": "refractive index and optical absorption", "method": {"name": "r²SCAN by independent particles, moved to HSE06's gap, without excitons, local fields, phonons or spin–orbit coupling", "program": "dft", "known_error": "In our tests on 54 crystals with direct gaps over 1.2 eV, it missed the refractive index measured below the gap by 3% on average, while Abbe numbers were about a quarter too high, and absorption near the edge was often only half the measured."}, "notes": ["If p, d or f levels of Hg form a band edge, spin–orbit coupling mixes them, which can brighten a weak or forbidden transition, though not one that parity forbids, and can shrink the spread between polarisations.", "The onsets share the error of HSE06's gap. In our tests on 25 oxides of early transition metals to which it gave 2 to 4 eV, HSE06 missed the measured gap, mostly an edge of absorption, by 0.4 eV on average, and was usually too wide.", "The remaining notes are on the crystal's structure and ground state.", "The gap in r²SCAN is typically 20 to 30% too narrow, by our tests."], "caution": "Some of these results are doubtful; see the notes after them.", "values": {"refractive_index_at_long_wavelengths": 2.42, "electronic_permittivity": 5.86, "refractive_index_at_589_nm": 2.61, "refractive_index_at_589_nm_by_polarisation": {"across c": 2.65, "along c": 2.54}, "birefringence_at_long_wavelengths": 0.104, "birefringence_at_589_nm": 0.104, "abbe_number": null, "onset_of_direct_absorption_at_1_per_μm_eV": 2.76, "onset_above_band_gap_eV": 0.6, "onset_of_direct_absorption_at_10_per_μm_eV": 3.3, "direct_absorption_at_589_nm_per_μm": 0, "efficiency_of_an_ideal_solar_cell_0.5_μm_thick_by_direct_absorption_percent": 6.0}, "structure": {"cell": {"a": 4.943, "c": 4.924}, "sites": [["Hg", "1a", 0, 0, 0], ["V", "1d", "1/3", "2/3", 0.5], ["As", "1f", "2/3", "1/3", 0.5], ["O", "6l", 0.3842, 0.0062, 0.7075]], "relaxed_in": "r²SCAN", "starting_structure": "a calculated one from the Alexandria database"}, "ground_state": {"method": "r²SCAN", "program": "dft", "energy_above_hull_meV_per_atom": 64, "magnetic_order": "none"}, "notes_on_the_results": {"notes": ["Every transition is moved up by 1.03 eV, which makes the least direct gap 2.68 eV, as in HSE06. The band gap in HSE06 is 2.17 eV, and without phonons nothing is absorbed between the two.", "The transition across r²SCAN's least direct gap, at M, is weak: its Kane energy 2|p|²/m is 0.04 eV, as a mean over polarisations (0.02 across c and 0.07 along c). No transition at that point up to 3.0 eV higher has a mean Kane energy of 1 eV.", "Some polarisation reaches 1 per μm at 2.72 eV, and at 2.83 eV all of them do, a spread of 0.11 eV. By axis, it is first reached at 2.83 eV across c and 2.72 eV along c.", "Up to 10 eV, the mean ε₂, smoothed by 0.1 eV, has peaks of 8.7 at 4.1 eV, 5.0 at 5.3 eV and 5.8 at 6.8 eV.", "The mean index rises by 0.2042 from 656 to 486 nm, for an Abbe number of 7.9, which doesn't count, since the crystal absorbs at or near those wavelengths.", "Sunlight (AM1.5G) offers 11.2 mA/cm² above the band gap of 2.17 eV, of which a film 500 nm thick on a mirror, with no reflection at its front, absorbs 3.5 by direct transitions. With only the radiative loss of a perfect absorber with that gap, a film's efficiency would be 6.0%. With so indirect a gap a real film also absorbs with a phonon's help, as silicon does, and could be far more efficient.", "Spin–orbit coupling, which is left out, narrows the least direct gap by 0.05 eV, and may move the onsets by as much."]}, "run_times": {"this_property": ["HSE06 single point with band energies (9 atoms, 150 k-points, bands at 6 k-points): 42 s on 16 vCPUs (Intel Xeon).", "r²SCAN single point with independent-particle optics (9 atoms, 6×6×6 k-mesh, 72 bands, k·p interpolation between the k-points): 39 s on 4 vCPUs (Intel Xeon).", "r²SCAN single point with independent-particle optics (9 atoms, 6×6×6 k-mesh, 1 k-point for the optics, 18 empty bands): 20 s on 4 vCPUs (Intel Xeon).", "Together these used 15 vCPU-minutes."]}}